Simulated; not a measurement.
{"formula": "GeIrO4", "space_group": "Cmmm", "property": "phonon-limited electrical resistivity", "method": {"name": "An attempt at harmonic phonons and their coupling to the electrons by linear response in r²SCAN, without spin–orbit coupling, and then at the Boltzmann equation, whose result our own script scales to the converged plasma energy", "program": "dft", "known_error": "In our tests it gave 0.35 to 1.6 times the measured resistivities of 37 compounds, and typically 0.85 times."}, "notes": ["The remaining notes are on the crystal's structure and ground state.", "Without a U, r²SCAN can turn an insulating oxide or halide with moments into a metal.", "The magnetic orders were compared without spin–orbit coupling, which is strong on Ir, and can change which is lowest.", "r²SCAN can give a metal moments that are too large, or that the real one lacks, and can choose the wrong order."], "caution": "Some of these results are doubtful; see the notes after them.", "values": {"resistivity_300K_microohm_cm": null}, "structure": {"cell": {"a": 6.296, "b": 6.34, "c": 3.033}, "sites": [["Ge", "2a", 0, 0, 0], ["Ir", "2c", 0.5, 0, 0.5], ["O", "4g", 0.2986, 0, 0], ["O", "4j", 0, 0.1868, 0.5]], "relaxed_in": "r²SCAN", "starting_structure": "a calculated one from the Open Quantum Materials Database"}, "ground_state": {"method": "r²SCAN", "program": "dft", "energy_above_hull_meV_per_atom": 99, "magnetic_order": "antiferromagnetic", "kind_of_order_is_decided_in_this_method": false}, "notes_on_the_results": {"notes": ["No value is given. The ground state has moments, which a run in PBEsol didn't keep, and this calculation is of the crystal without them.", "The run's numbers follow all the same. They may be far off.", "The DFT code relaxed the crystal again in r²SCAN, where its volume is 0.1% smaller. Linear response gave its harmonic phonons and their coupling to the electrons, on a mesh that stands for a supercell 11 Å wide. The electrons' smearing of 0.4 eV, with which the phonons were calculated, can hide a weak charge-density wave. For the sums over the Fermi surface, the phonons and their coupling were interpolated onto a much denser mesh.", "By the Boltzmann equation, phonons give a perfect crystal 24.5 μΩ cm at 300 K, as the inverse of its mean conductivity. It is 39.6 along a, 21.5 along b and 19.8 along c.", "Carriers, in r²SCAN: a plasma energy of 2.51 eV, 0.56 states per eV per atom at the Fermi level, and a root mean square speed of 0.21 × 10⁶ m/s. The plasma energy is a root mean square over directions. It is 1.94 along a, 2.71 along b and 2.78 along c. The density of states is averaged over much less than 0.1 eV, and a mean over that range differs from it.", "Scattering: λ = 0.18, and λ_tr = 0.22 with each collision counted by how much it turns the current. Half of λ_tr comes from phonons under 64.8 meV. The lifetime, by Drude's formula, is 31.8 fs.", "In μΩ cm, the resistivity is 1207 λ_tr over the square of the plasma energy in eV, times 0.66 for how fully 300 K excites the phonons, and times 0.87 for the rest: the current favours the states that scatter least, and the bands change within kT of the Fermi level. With only the temperature and the phonons' excitation changed, as in Ziman's formula, it rises by 0.570% per K at 300 K, and falls to 1.13 μΩ cm at 77 K, where that formula errs high. Half of the resistivity at 77 K comes from phonons under 19.7 meV.", "The mean free path, weighted by the current, is 8.21 nm. A square wire 8 nm wide along c, the best of three directions at right angles, would have 39.2 μΩ cm, if its walls scatter every electron diffusely. Wires in other directions may differ: in our two tests on cubic metals, they gave up to 7% more in NiAl, and about twice as much in ReO₃.", "By Drude's formula, the resistivity is scaled from the plasma energy on the Fermi surface's mesh to the converged one. The mean free path isn't scaled, and its change with the mesh isn't given. With an eighth of the points on the mesh for the Fermi surface, the resistivity comes out within 1%, and the wire's differs by under 1%. The full mesh's density of states is within 3% of the converged one. The phonons' own mesh wasn't refined. At q = (0, 0, 0.5), q = (0, 1, 0.5) and q = (0.5, 0.5, 0) in the reciprocal axes of the cell that is given, where a distortion would double the primitive cell, the phonons are merely interpolated, so an instability there could be missed.", "The Fermi level lies on a narrow peak, where the density of states is 39% above its mean over about 0.2 eV either way. The smeared phonons don't feel that peak, and scattering would wash it out, so λ may be too high. Spin–orbit coupling is left out, which may matter with Ir.", "The remaining notes are on the crystal's structure and ground state.", "The magnetic order is undecided, since the lowest states are too close to rank with confidence.", "Spin–orbit coupling takes the ground state's density of states at the Fermi level from 0.24 to 0.31 per eV per atom."]}, "run_times": {"this_property": ["r²SCAN single point, 2 runs (6 atoms): 4 s (144 k-points) and 8 s (1,440 k-points) on 4 vCPUs (AMD EPYC).", "r²SCAN relaxation (6 atoms, 600 k-points, 5 steps): 9 s on 4 vCPUs (AMD EPYC).", "r²SCAN DFPT electron–phonon coupling with its ground state, Boltzmann resistivity and Eliashberg equations (6 atoms, 648 k-points, 24-point q-mesh, 12,288-point fine k- and q-mesh): 13 min on 60 vCPUs (Intel Xeon).", "Together these used 13 vCPU-hours."]}}